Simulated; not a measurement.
{"formula": "Ag2SnSiS4", "space_group": "Pmn2_1", "property": "second-order optical susceptibility", "method": {"name": "r²SCAN perturbation theory to third order, for the electrons at low frequency with the ions held", "program": "The DFT code, with our own scripts for the figures over directions", "known_error": "In our tests on 17 crystals with gaps over 1.5 eV in r²SCAN, a main entry was typically 15% from the one measured with infrared light and at worst 3 times it, in NaNO₂, and small entries were far rougher."}, "notes": ["The response has local fields but no excitons, and keeps r²SCAN's own gap, which is about 2.1 eV on its k-mesh, though a mesh can miss the band edges.", "d is half of χ⁽²⁾, in Voigt's notation with x, y and z along a, b and c. Symmetry, and Kleinman's at low frequency, gives the entries that aren't listed, and all change sign in the inverted crystal.", "A powder's d is Kurtz and Perry's root mean square over orientations, which ignores phase matching. The largest d is a size, without its sign.", "Miller's ratio is the powder's d over the cube of the mean linear susceptibility.", "Where a cation has a lone pair, as Pb, Bi and Sn can, r²SCAN can greatly overstate the polar distortion, as it did in PbTiO₃ and Sn₂P₂S₆.", "The values leave out spin–orbit coupling.", "The remaining notes are on the crystal's structure and ground state.", "r²SCAN puts Cu's and Ag's filled d levels too high, so such a compound's gap is typically 0.6 to 1.1 eV too narrow, and can close."], "values": {"powder_d_pm_per_V": 10.7, "largest_d_with_pump_and_harmonic_polarised_alike_pm_per_V": 21.4, "light_polarised_for_that_d": "along c", "d_pm_per_V": {"d33": 21.4, "d31": -11.5, "d32": -6.06}, "refractive_indices_for_light_polarised": {"along a": 2.918, "along b": 2.486, "along c": 2.616}, "miller_ratio_pm_per_V": 0.046}, "structure": {"cell": {"a": 9.064, "b": 6.502, "c": 6.184}, "sites": [["Ag", "4b", 0.2521, 0.2034, 0], ["Sn", "2a", 0, 0.2665, 0.4628], ["Si", "2a", 0, 0.6645, 1.0016], ["S", "2a", 0, 0.3521, 0.8879], ["S", "2a", 0, 0.6562, 0.3525], ["S", "4b", 0.1954, 0.8149, 0.9045]], "relaxed_in": "r²SCAN", "starting_structure": "a calculated one from the Alexandria database"}, "ground_state": {"method": "r²SCAN", "program": "dft", "energy_above_hull_meV_per_atom": 11, "magnetic_order": "none"}, "run_times": {"this_property": ["r²SCAN DFPT Raman tensors and χ⁽²⁾ with their ground state (16 atoms, 48 k-points, 245-point k-mesh for the density and further k-points of its own for the field's response): 9.4 min on 16 vCPUs (AMD EPYC)."]}}